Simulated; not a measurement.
{"formula": "Zr3C2", "space_group": "P-3m1", "property": "magnetic moments under pressure", "method": {"name": "r²SCAN, from cells of slightly less and more volume with the shape and atoms relaxed, at 0 K", "program": "dft", "known_error": "In our tests of r²SCAN on three strongly magnetic metals, the net moment's fall with pressure was within 12% of the measured one in two of them, but three times too small in YFe₂, and in 29 crystals whose d ln m/d ln V was 1 or more, another meta-GGA found no magnetic order in half, and typically differed by a factor of two in the rest."}, "caution": "The crystal's structure or ground state is in some doubt; see the notes after the results.", "values": {"log_moment_slope_with_log_volume": 2.77, "hydrostatic_bulk_modulus_GPa": 144}, "structure": {"cell": {"a": 3.347, "c": 8.12}, "sites": [["Zr", "1a", 0, 0, 0], ["Zr", "2d", "1/3", "2/3", 0.3177], ["C", "2d", "1/3", "2/3", 0.8263]], "relaxed_in": "r²SCAN", "starting_structure": "a calculated one from the Alexandria database"}, "ground_state": {"method": "r²SCAN", "program": "dft", "energy_above_hull_meV_per_atom": 39, "magnetic_order": "antiferromagnetic"}, "notes_on_the_results": {"notes": ["With 2% less and more volume (steps of 0.02 in ln V), and the shape and atoms relaxed, in the same magnetic order, the pressure changes by +3.02 and −2.73 GPa, which is a bulk modulus of 144 GPa. Each 1% of volume changes a by 0.27% and c by 0.46%.", "The integral of the spin density's size, which is 0.14 μB per atom, changes by −5.41% when squeezed and by +5.66% when stretched, so d ln m/d ln V is 2.77.", "The remaining notes are on the crystal's structure and ground state.", "The crystal lies 39 meV per atom above another structure of this formula, one from OQMD in space group Fddd.", "Only some starts reach its moments, and DFT often gives such a metal moments that the real one lacks, so this one's may not be real."]}, "run_times": {"this_property": ["r²SCAN relaxation in a fixed cell, 5 runs (5 atoms, 1,125 k-points, spin-polarised): from 19 s (1 step) to 42 s (3 steps) on 16 vCPUs, summing to 2.3 min."]}}